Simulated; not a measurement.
{"formula": "Tl3BS4", "space_group": "C2", "property": "refractive index and optical absorption", "method": {"name": "r²SCAN with spin–orbit coupling, by independent particles, with the shift that would give HSE06's gap without the coupling, and without excitons, local fields or phonons", "program": "dft", "known_error": "In our tests it missed 15 measured gaps of compounds of Tl, Pb or Bi by 0.4 eV on average, mostly too low, and eight refractive indices were 4% too high."}, "notes": ["Each transition is smeared by 0.1 eV, which limits how well an onset is placed.", "The remaining notes are on the crystal's structure and ground state.", "The gap in r²SCAN+rVV10 is typically 20 to 30% too narrow, by our tests.", "With spin–orbit coupling a gap in r²SCAN+rVV10 is usually too narrow, so it needn't be nearer the real one than the gap without."], "caution": "Some of these results are doubtful; see the notes after them.", "structure": {"cell": {"a": 11.073, "b": 8.473, "c": 4.476, "beta": 109.26}, "sites": [["Tl", "2a", 0, 0, 0], ["Tl", "4c", 0.1859, 0.2131, 0.6527], ["B", "2b", 0, 0.6821, 0.5], ["S", "4c", 0.0594, 0.5371, 0.2301], ["S", "4c", 0.1461, 0.8054, 0.7153]], "relaxed_in": "r²SCAN+rVV10", "starting_structure": "a calculated one from the Alexandria database"}, "values": {"refractive_index_at_long_wavelengths": 2.92, "electronic_permittivity": 8.54, "refractive_index_at_589_nm": 3.79, "refractive_index_at_589_nm_by_polarisation": {"along b": 3.64, "at 33° from a": 3.74, "at 13° from c": 3.99}, "birefringence_at_long_wavelengths": 0.366, "birefringence_at_589_nm": 0.35, "abbe_number": null, "onset_of_direct_absorption_at_1_per_μm_eV": 2.02, "onset_above_band_gap_eV": 0.25, "onset_of_direct_absorption_at_10_per_μm_eV": 2.2, "direct_absorption_at_589_nm_per_μm": 5.2, "efficiency_of_an_ideal_solar_cell_0.5_μm_thick_by_direct_absorption_percent": 18.9}, "ground_state": {"method": "r²SCAN+rVV10", "program": "dft", "energy_above_hull_meV_per_atom": 66, "magnetic_order": "none"}, "notes_on_the_results": {"notes": ["Every transition is moved up by 0.39 eV, which without the coupling would make the least direct gap 2.28 eV, as in HSE06. The coupling narrows r²SCAN's least direct gap by 0.26 eV, to 1.63 eV, which the shift makes 2.02 eV. It narrows r²SCAN's band gap by 0.21 eV, and the same change turns the 1.99 eV in HSE06 into 1.77 eV.", "Up to 9 eV, the mean ε₂, smoothed by 0.1 eV, has a peak of 11 at 3.7 eV.", "Light of 589 nm lies above the direct gap, so the index there is the real part of a complex one, which we haven't tested and which can change fast with the wavelength. The mean index rises by 0.0946 from 656 to 486 nm, for an Abbe number of 29.5, which doesn't count, since the crystal absorbs at or near those wavelengths.", "Sunlight (AM1.5G) offers 20.3 mA/cm² above the band gap of 1.77 eV, of which a film 500 nm thick on a mirror, with no reflection at its front, absorbs 14.0 by direct transitions. With only the radiative loss of a perfect absorber with that gap, a film's efficiency would be 18.9%.", "Without the coupling, by the same functional and shift, absorption would reach 1 per μm at 2.28 eV, which is 0.29 eV above its band gap of 1.99 eV; the index at 589 nm would be 3.39; a film's efficiency would be 14.2%.", "The remaining notes are on the crystal's structure and ground state.", "The crystal's strongest bonds, judged by their lengths, formed chains before its relaxation, and now form a three-dimensional network."]}, "run_times": {"this_property": ["r²SCAN single point, 2 runs (8 atoms): 9 s (45 k-points) and 25 s (200 k-points) on 4 vCPUs (Intel Xeon).", "r²SCAN single point with band energies, 3 runs (8 atoms, 45 k-points): from 20 s (bands at 34 k-points) to 36 s (bands at 110 k-points) on 4 vCPUs (Intel Xeon), summing to 85 s.", "HSE06 single point with band energies (8 atoms, 45 k-points, bands at 9 k-points): 16 s on 16 vCPUs (Intel Xeon).", "r²SCAN+SOC single point with band energies (8 atoms, 45 k-points, with a search for the band edges over many further k-points): 10 s on 16 vCPUs (Intel Xeon).", "r²SCAN+SOC single point with independent-particle optics (8 atoms, 96 k-points, 2,592-point k-mesh for the optics, 140 bands): 6.7 min on 16 vCPUs (Intel Xeon).", "r²SCAN single point with independent-particle optics (8 atoms, 96 k-points, 2,592-point k-mesh for the optics, 70 bands): 86 s on 16 vCPUs (Intel Xeon).", "r²SCAN single point with independent-particle optics (8 atoms, 96 k-points, 70 bands, k·p interpolation between the k-points): 65 s on 4 vCPUs (Intel Xeon).", "Together these used 2.5 vCPU-hours."]}}